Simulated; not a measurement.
{"formula": "Sr3ZnPtO6", "space_group": "R-3c", "property": "effective masses", "method": {"name": "r²SCAN without spin–orbit coupling or phonons, as the bare bands' conductivity masses, averaged over each edge's carriers at 300 K", "program": "The DFT code and BoltzTraP2 26.3.1"}, "notes": ["A carrier's mass is the harmonic mean over directions.", "The distance to the next band is the least at one k-point, among the states within 0.1 eV of the edge.", "Spin–orbit coupling on its heavy atoms can change the masses markedly.", "Coordinates of k are in the reciprocal axes of the conventional cell.", "The remaining notes are on the crystal's structure and ground state.", "In our tests on compounds of Rh, Ir, Pd, Pt or Au with oxygen or a halogen, the gap in r²SCAN was typically 30 to 50% narrower than HSE06's, which may itself be too wide."], "caution": "Some of these results are doubtful; see the notes after them.", "structure": {"cell": {"a": 9.6, "c": 11.244}, "sites": [["Sr", "18e", 0.3642, 0, 0.25], ["Zn", "6a", 0, 0, 0.25], ["Pt", "6b", 0, 0, 0], ["O", "36f", 0.0203, 0.1728, 0.3861]], "relaxed_in": "r²SCAN", "starting_structure": "a measured one from the Crystallography Open Database"}, "values": {"electron_mass_mₑ": 8.3, "electron_masses_by_direction_mₑ": {"in the ab plane": 9.1, "along c": 6.9}, "electron_density_of_states_mass_mₑ": 21, "effective_density_of_conduction_states_at_300_K_per_cm3": 2.5e+21, "conduction_bottom_at": "near k = (0.33, 0, 0.58)", "distance_to_the_next_conduction_band_eV": 0.0, "hole_mass_mₑ": 2.2, "hole_masses_by_direction_mₑ": {"in the ab plane": 3.7, "along c": 1.2}, "hole_density_of_states_mass_mₑ": 4.8, "effective_density_of_valence_states_at_300_K_per_cm3": 2.6e+20, "valence_top_at": "zone-boundary point k = (0.5, 0.5, 0)", "distance_to_the_next_valence_band_eV": 0.09}, "ground_state": {"method": "r²SCAN", "program": "dft", "energy_above_hull_meV_per_atom": 0, "magnetic_order": "none"}, "notes_on_the_results": {"notes": ["HSE06 puts the conduction bottom at Γ, so the electrons' masses may differ from these.", "With spin–orbit coupling the conduction bottom is at Γ, so the electrons' masses may differ from these."], "on_the_method": {"known_error": "We have no test on bands as narrow as its electrons', whose masses depend strongly on the functional, and whose real carriers often hop as small polarons."}}, "run_times": {"this_property": ["r²SCAN single point with band energies, 2 runs (22 atoms, 32 k-points): 9 s (bands at 1 k-point) and 11 s (bands at 28 k-points) on 4 vCPUs (AMD EPYC).", "r²SCAN single point with band energies, 4 runs (22 atoms, 32 k-points): from 23 s (bands at 180 k-points) to 36 s (bands at 320 k-points) on 16 vCPUs (AMD EPYC), summing to 2.1 min.", "BoltzTraP2, band interpolation and Boltzmann transport (22 atoms, 10 bands, 428 irreducible k-points): 5 s on 4 vCPUs (AMD EPYC).", "Together these used 35 vCPU-minutes."]}}